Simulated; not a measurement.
{"formula": "Sb2Te5", "space_group": "C2/m", "property": "spin–orbit splittings at the band edges", "method": {"name": "r²SCAN with spin–orbit coupling", "program": "dft", "known_error": "In our tests on 11 semiconductors with no atom heavier than tellurium, r²SCAN's split-off energies were typically 5% under the measured ones (in Carrier and Wei, arXiv:cond-mat/0403409), while its gaps are usually too narrow, and its spin splittings have had only one test against measurement (Sakano et al., arXiv:1205.3005)."}, "notes": ["The bands, and so the gap, were made self-consistent with spin–orbit coupling, with no atom moved.", "The crystal has an inversion, which with time reversal keeps every level twofold, so no band's spins are split.", "Coordinates of k are in the reciprocal axes of the conventional cell.", "The remaining notes are on the crystal's structure and ground state.", "Without spin–orbit coupling, a narrow gap in r²SCAN+rVV10 of a compound of Sb, Te, Hg or Tl can be too wide as well as too narrow.", "With spin–orbit coupling a gap in r²SCAN+rVV10 is usually too narrow, so it needn't be nearer the real one than the gap without."], "structure": {"cell": {"a": 15.301, "b": 4.145, "c": 9.238, "beta": 110.61}, "sites": [["Sb", "4i", 0.3756, 0, 0.6731], ["Te", "2a", 0, 0, 0], ["Te", "4i", 0.1339, 0, 0.5429], ["Te", "4i", 0.4239, 0, 0.1633]], "relaxed_in": "r²SCAN+rVV10", "starting_structure": "a calculated one from the Open Quantum Materials Database"}, "values": {"r²SCAN_gap_without_the_coupling_eV": 0.43, "r²SCAN_gap_with_the_coupling_eV": 0.31, "valence_top_at": "near k = (0.21, 0, −0.39)", "conduction_bottom_at": "near k = (0.38, 0, 0.34)", "valence_spin_splitting_meV": 0, "valence_spin_splitting_coefficient_α_eV_Å": 0, "conduction_spin_splitting_meV": 0, "conduction_spin_splitting_coefficient_α_eV_Å": 0}, "ground_state": {"method": "r²SCAN+rVV10", "program": "dft", "energy_above_hull_meV_per_atom": 109, "magnetic_order": "none"}, "notes_on_the_results": {"notes": ["Without the coupling, neither edge is a threefold level that lies clear of the other bands, so no split-off energy is given."]}, "run_times": {"this_property": ["r²SCAN single point, 2 runs (7 atoms): 6 s (36 k-points) and 14 s (144 k-points) on 4 vCPUs (AMD EPYC).", "r²SCAN single point with band energies (7 atoms, 96 k-points, bands at 158 k-points): 12 s on 16 vCPUs (AMD EPYC).", "r²SCAN single point with band energies, 3 runs (7 atoms, 96 k-points): from 16 s (bands at 40 k-points) to 18 s (bands at 20 k-points) on 4 vCPUs (AMD EPYC), summing to 51 s.", "r²SCAN+SOC single point with band energies (7 atoms, 60 k-points, with a search for the band edges over many further k-points): 13 s on 16 vCPUs (AMD EPYC).", "Together these used 11 vCPU-minutes."]}}